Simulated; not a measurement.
{"formula": "Au4Ge", "space_group": "Cmmm", "property": "optical response and colour of a metal", "method": {"name": "r²SCAN", "program": "dft", "known_error": "In our tests on 21 metals, its reflectance near 633 nm missed the measured one by 4 percentage points in the median, but by 19 to 28 in copper, TiN and AuAl₂, and in an earlier test by 38 in VN."}, "notes": ["The spectrum is that of independent particles, without local fields or spin–orbit coupling. The free electrons' damping isn't calculated, but taken as 0.1 eV. The transitions between bands are smeared by 0.1 eV, and their lifetimes, which would smooth peaks and dips, are left out.", "A reflectance is a flat surface's at normal incidence, and the colour is that of its mirror reflection in daylight. They and ε are means over polarisations. The film is free-standing and has that mean ε, and the sunlight is AM1.5G. The sphere is far smaller than the wavelength, and a value for a range is a mean over photon energy.", "r²SCAN puts the filled d bands of Au too high, so any transitions from them begin too low, in a true metal by some tenths of an eV.", "The lowest plasmon is taken as the first energy at which ε₁ rises through zero with an ε₂ under 2, or under 5 if that zero is sharp."], "structure": {"cell": {"a": 4.335, "b": 9.855, "c": 4.344}, "sites": [["Au", "4i", 0, 0.3495, 0], ["Au", "4j", 0, 0.1499, 0.5], ["Ge", "2a", 0, 0, 0]], "relaxed_in": "r²SCAN", "starting_structure": "a calculated one from the Alexandria database"}, "values": {"unscreened_plasma_energy_of_free_electrons_eV": 7.59, "least_unscreened_plasma_energy_over_polarisations_eV": 7.28, "polarisation_of_plasmon_and_onset": "none, as they are those of the mean ε", "lowest_plasmon_eV": null, "interband_onset_eV": null, "reflectance_percent": {"450 nm": 56, "550 nm": 60, "633 nm": 69, "650 nm": 72}, "permittivity_at_633_nm": {"ε1": -11, "ε2": 10}, "interband_ε2": {"0.5 eV": 34, "0.75 eV": 28, "1 eV": 25, "1.25 eV": 22, "1.5 eV": 13, "2 eV": 9.7, "3 eV": 7.6, "5 eV": 5.5}, "plasmonic_quality_−ε1/ε2_at_633_nm": 1.0, "colour_CIELAB": {"L*": 83, "a*": 2, "b*": 5, "C*": 5}, "sunlight_absorbed_by_an_opaque_piece_percent": 26, "daylight_through_a_10_nm_film_percent": 34, "width_of_hyperbolic_range_eV": 0.0, "absorption_of_a_small_sphere_in_water_um2_per_um3": {"400 to 700 nm": 25, "700 to 1350 nm": 2.9}, "mean_interband_ε2_from_800_to_2500_nm": 24}, "ground_state": {"method": "r²SCAN", "program": "dft", "energy_above_hull_meV_per_atom": 93, "magnetic_order": "none"}, "notes_on_the_results": {"notes": ["The free electrons' plasma energy is 7.59 eV (7.7 along a, 7.3 along b and 7.8 along c). The mean ε₁ first rises through zero at 9.84 eV, but with an ε₂ of 2.6 that is too damped to count as a plasmon. With such a loss a zero counts only if its width is under a fifth of its energy, and this one's width is 7.03 eV. The mean ε has no plasmon up to 23 eV.", "The mean ε₂ of the transitions between bands is already over 1 at 0.3 eV, the lowest energy that is looked at, so no onset is given.", "At 633 nm, depending on the polarisation, it reflects 69% along a, 70% along b and 68% along c, a contrast of 2 points.", "The absorption of a small sphere of it in water has no strong, clear peak between 0.5 and 5 eV, but rises to 74 μm² per μm³ by 5 eV. The sphere's plasmon needs ε₁ near −3.5 and a small ε₂.", "From 5.35 eV to 6.81 eV, ε₁ is negative for one polarisation and positive for another. But to count as hyperbolic it has to be larger in size than ε₂ in both, and no such range is 0.05 eV wide. Within that stretch it comes nearest at 6.32 eV, where ε is −0.09 + 5.0i along a, −0.57 + 4.8i along b and 0.49 + 4.9i along c.", "The remaining notes are on the crystal's structure and ground state.", "Started from a learned potential's guess instead, DFT relaxes the crystal into another form, with space group Cmmm and 18.55 Å³ per atom, which is 4 meV per atom lower."]}, "run_times": {"this_property": ["r²SCAN single point with independent-particle optics (5 atoms, 600 k-points, 300-point k-mesh for the optics, 75 bands, k·p interpolation between the k-points): 58 s on 4 vCPUs (Intel Xeon)."]}}